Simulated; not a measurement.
{"formula": "TeO3", "space_group": "C2/m", "property": "effective masses", "method": {"name": "r²SCAN+rVV10 without spin–orbit coupling or phonons, as the bare bands' conductivity masses, averaged over each edge's carriers at 300 K", "program": "The DFT code and BoltzTraP2 26.3.1", "known_error": "We have no test on bands as narrow as its holes', whose masses depend strongly on the functional, and whose real carriers often hop as small polarons, while in our tests the electrons' masses of 12 semiconductors were 8% off HSE06's."}, "notes": ["The layers lie in the ab plane.", "A carrier's mass is the harmonic mean over directions.", "The distance to the next band is the least at one k-point, among the states within 0.1 eV of the edge.", "Coordinates of k are in the reciprocal axes of the conventional cell.", "The remaining notes are on the crystal's structure and ground state.", "The gap in r²SCAN+rVV10 is typically 20 to 30% too narrow, by our tests."], "caution": "The crystal's structure or ground state is in some doubt; see the notes after the results.", "values": {"electron_mass_mₑ": 0.46, "electron_masses_by_direction_mₑ": {"along b": 0.41, "along a": 0.41, "normal to the ab plane": 0.65}, "electron_mass_within_layers_mₑ": 0.41, "electron_density_of_states_mass_mₑ": 0.46, "effective_density_of_conduction_states_at_300_K_per_cm3": 7.9e+18, "conduction_bottom_at": "Γ", "distance_to_the_next_conduction_band_eV": 2.81, "hole_mass_mₑ": 3.8, "hole_masses_by_direction_mₑ": {"at 32° from the normal to the ab plane": 2.1, "along b": 5.2, "at 32° from a": 9.3}, "hole_mass_within_layers_mₑ": 5.0, "hole_density_of_states_mass_mₑ": 7.5, "effective_density_of_valence_states_at_300_K_per_cm3": 5.1e+20, "valence_top_at": "near k = (0.31, 1, −0.34)", "distance_to_the_next_valence_band_eV": 0.01}, "structure": {"cell": {"a": 5.166, "b": 8.939, "c": 4.975, "beta": 109.62}, "sites": [["Te", "4g", 0, 0.1664, 0], ["O", "4i", 0.1961, 0, 0.2314], ["O", "8j", 0.2375, 0.1885, 0.7707]], "relaxed_in": "r²SCAN+rVV10", "starting_structure": "a calculated one from the Alexandria database"}, "ground_state": {"method": "r²SCAN+rVV10", "program": "dft", "energy_above_hull_meV_per_atom": 72, "magnetic_order": "none"}, "notes_on_the_results": {"notes": ["The remaining notes are on the crystal's structure and ground state.", "The crystal lies 72 meV per atom above another structure of this formula, a measured one (COD 7035629) in space group R-3c, whose strongest bonds, judged by their lengths, form a three-dimensional network."]}, "run_times": {"this_property": ["r²SCAN+rVV10 single point with band energies, 5 runs (8 atoms, 100 k-points): from 4 s (bands at 174 k-points) to 10 s (bands at 320 k-points) on 16 vCPUs, summing to 31 s.", "BoltzTraP2, band interpolation and Boltzmann transport (8 atoms, 5 bands, 586 irreducible k-points): 12 s on 4 vCPUs (AMD EPYC).", "Together these used 9.1 vCPU-minutes."]}}